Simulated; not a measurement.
{"series": "On fluorinated MgO(111), with 13.1 F per nm², one Mg atom takes 2 of an anionic ligand in exchange for the surface's halide", "what_changes": "the ligand", "about": "These values are gathered from the members' own records, and the series may have further members that aren't given here. A pair of members is compared in the methods that have both. The methods disagree on it if two put it in opposite orders, each by more than any stated margin, and it's otherwise too close to tell if one is within that margin. Signs are counted likewise. A percentage is null where the mean size is within the margin. Agreement between methods doesn't show that they're right.", "quantities": [{"quantity": "the energy to take up the last ligand from its acid, in eV", "methods_and_checks": ["A model of a step in thermal atomic layer etching. Materials and reagents are varied systematically, so this pair needn't be a known or workable etch. Each value is the energy of its equation's right side less the left, so a large positive one is a very unfavourable step. What isn't in square brackets is a gas. Each gas is the one written molecule, though some would condense or form dimers, as those of Al and Ga do strongly. Plane-wave PAW DFT, with no zero-point terms. Learned potentials proposed the structures, r²SCAN+rVV10 converged them, and any other method is a single point on those. RPBE has no dispersion term, so can put a state that dispersion binds, as it does a large adsorbed molecule, far too high. This sort missed our check against the temperatures at which chlorosilanes and TiCl₄ begin to etch fluoride powders, which tests only an order. Over 17 cases, the energy of an atom's whole removal from one flat face in r²SCAN+rVV10 put 28 of 38 like pairs (74%) in the measured order, where the mark was 75% and chance gives 50%. Those cases rest on seven slabs, and no other ligand or sort of surface was tested. With two or more ligands on the atom, one search alone can miss a far lower form. "], "members": [{"member": "CH₃", "note": "[Mg with 1 CH₃] + CH₄ → [Mg with 2 CH₃] + HF. Its own record lists a doubt.", "r²SCAN+rVV10": 3.31, "HSE06-D3(BJ)": 3.08, "rev-vdW-DF2": 3.22, "RPBE": 3.37, "ωB97M-V": 3.2}, {"member": "Cl", "note": "[Mg with 1 Cl] + HCl → [Mg with 2 Cl] + HF. Its own record lists a doubt.", "r²SCAN+rVV10": 0.87, "HSE06-D3(BJ)": 0.64, "rev-vdW-DF2": 0.89, "RPBE": 1.07, "ωB97M-V": 0.81}], "agreement": {"margin": 0.03, "all methods but RPBE": {"on_each_member's_sign": {"agree": 2, "disagree": 0}, "on_each_pair's_order": {"agree": 1, "disagree": 0}}, "all methods": {"on_each_member's_sign": {"agree": 2, "disagree": 0}, "on_each_pair's_order": {"agree": 1, "disagree": 0}}, "HSE06-D3(BJ) against r²SCAN+rVV10": {"on_each_member's_sign": {"agree": 2, "disagree": 0}, "on_each_pair's_order": {"agree": 1, "disagree": 0}, "mean_difference": -0.23, "mean_absolute_difference_as_percent_of_the_mean_size": 11.0, "mean_absolute_difference_in_changes_between_members_as_percent_of_their_mean_size": 0.0}, "rev-vdW-DF2 against r²SCAN+rVV10": {"on_each_member's_sign": {"agree": 2, "disagree": 0}, "on_each_pair's_order": {"agree": 1, "disagree": 0}, "mean_difference": -0.035, "mean_absolute_difference_as_percent_of_the_mean_size": 2.6, "mean_absolute_difference_in_changes_between_members_as_percent_of_their_mean_size": 4.5}, "ωB97M-V against r²SCAN+rVV10": {"on_each_member's_sign": {"agree": 2, "disagree": 0}, "on_each_pair's_order": {"agree": 1, "disagree": 0}, "mean_difference": -0.085, "mean_absolute_difference_as_percent_of_the_mean_size": 4.1, "mean_absolute_difference_in_changes_between_members_as_percent_of_their_mean_size": 2.0}, "RPBE against r²SCAN+rVV10": {"on_each_member's_sign": {"agree": 2, "disagree": 0}, "on_each_pair's_order": {"agree": 1, "disagree": 0}, "mean_difference": 0.13, "mean_absolute_difference_as_percent_of_the_mean_size": 6.2, "mean_absolute_difference_in_changes_between_members_as_percent_of_their_mean_size": 5.7}}}, {"quantity": "the energy for the atom to leave with its ligands, in eV", "methods_and_checks": ["A model of a step in thermal atomic layer etching. Materials and reagents are varied systematically, so this pair needn't be a known or workable etch. Each value is the energy of its equation's right side less the left, so a large positive one is a very unfavourable step. What isn't in square brackets is a gas. Each gas is the one written molecule, though some would condense or form dimers, as those of Al and Ga do strongly. Plane-wave PAW DFT, with no zero-point terms. Learned potentials proposed the structures, r²SCAN+rVV10 converged them, and any other method is a single point on those. RPBE has no dispersion term, so can put a state that dispersion binds, as it does a large adsorbed molecule, far too high. This sort missed our check against the temperatures at which chlorosilanes and TiCl₄ begin to etch fluoride powders, which tests only an order. Over 17 cases, the energy of an atom's whole removal from one flat face in r²SCAN+rVV10 put 28 of 38 like pairs (74%) in the measured order, where the mark was 75% and chance gives 50%. Those cases rest on seven slabs, and no other ligand or sort of surface was tested. With two or more ligands on the atom, one search alone can miss a far lower form. "], "members": [{"member": "CH₃", "note": "[Mg with 2 CH₃] → [vacancy] + Mg(CH₃)₂. Its own record lists a doubt.", "r²SCAN+rVV10": 4.92, "HSE06-D3(BJ)": 5.11, "rev-vdW-DF2": 4.11, "RPBE": 2.58, "ωB97M-V": 4.79}, {"member": "Cl", "note": "[Mg with 2 Cl] → [vacancy] + MgCl₂. Its own record lists a doubt.", "r²SCAN+rVV10": 5.15, "HSE06-D3(BJ)": 5.45, "rev-vdW-DF2": 4.37, "RPBE": 2.77, "ωB97M-V": 5.08}], "agreement": {"margin": 0.03, "all methods but RPBE": {"on_each_member's_sign": {"agree": 2, "disagree": 0}, "on_each_pair's_order": {"agree": 1, "disagree": 0}}, "all methods": {"on_each_member's_sign": {"agree": 2, "disagree": 0}, "on_each_pair's_order": {"agree": 1, "disagree": 0}}, "HSE06-D3(BJ) against r²SCAN+rVV10": {"on_each_member's_sign": {"agree": 2, "disagree": 0}, "on_each_pair's_order": {"agree": 1, "disagree": 0}, "mean_difference": 0.245, "mean_absolute_difference_as_percent_of_the_mean_size": 4.9, "mean_absolute_difference_in_changes_between_members_as_percent_of_their_mean_size": 47.8}, "rev-vdW-DF2 against r²SCAN+rVV10": {"on_each_member's_sign": {"agree": 2, "disagree": 0}, "on_each_pair's_order": {"agree": 1, "disagree": 0}, "mean_difference": -0.795, "mean_absolute_difference_as_percent_of_the_mean_size": 15.8, "mean_absolute_difference_in_changes_between_members_as_percent_of_their_mean_size": 13.0}, "ωB97M-V against r²SCAN+rVV10": {"on_each_member's_sign": {"agree": 2, "disagree": 0}, "on_each_pair's_order": {"agree": 1, "disagree": 0}, "mean_difference": -0.1, "mean_absolute_difference_as_percent_of_the_mean_size": 2.0, "mean_absolute_difference_in_changes_between_members_as_percent_of_their_mean_size": 26.1}, "RPBE against r²SCAN+rVV10": {"on_each_member's_sign": {"agree": 2, "disagree": 0}, "on_each_pair's_order": {"agree": 1, "disagree": 0}, "mean_difference": -2.36, "mean_absolute_difference_as_percent_of_the_mean_size": 46.9, "mean_absolute_difference_in_changes_between_members_as_percent_of_their_mean_size": 17.4}}}, {"quantity": "the energy of the whole removal from this site, in eV", "methods_and_checks": ["A model of a step in thermal atomic layer etching. Materials and reagents are varied systematically, so this pair needn't be a known or workable etch. Each value is the energy of its equation's right side less the left, so a large positive one is a very unfavourable step. What isn't in square brackets is a gas. Each gas is the one written molecule, though some would condense or form dimers, as those of Al and Ga do strongly. Plane-wave PAW DFT, with no zero-point terms. Learned potentials proposed the structures, r²SCAN+rVV10 converged them, and any other method is a single point on those. RPBE has no dispersion term, so can put a state that dispersion binds, as it does a large adsorbed molecule, far too high. This sort missed our check against the temperatures at which chlorosilanes and TiCl₄ begin to etch fluoride powders, which tests only an order. Over 17 cases, the energy of an atom's whole removal from one flat face in r²SCAN+rVV10 put 28 of 38 like pairs (74%) in the measured order, where the mark was 75% and chance gives 50%. Those cases rest on seven slabs, and no other ligand or sort of surface was tested. With two or more ligands on the atom, one search alone can miss a far lower form. "], "members": [{"member": "CH₃", "note": "[surface] + 2 CH₄ → [vacancy] + Mg(CH₃)₂ + 2 HF. Its own record lists a doubt.", "r²SCAN+rVV10": 11.42, "HSE06-D3(BJ)": 11.14, "rev-vdW-DF2": 10.41, "RPBE": 9.14, "ωB97M-V": 11.08}, {"member": "Cl", "note": "[surface] + 2 HCl → [vacancy] + MgCl₂ + 2 HF. Its own record lists a doubt.", "r²SCAN+rVV10": 6.74, "HSE06-D3(BJ)": 6.6, "rev-vdW-DF2": 6.02, "RPBE": 4.75, "ωB97M-V": 6.55}], "agreement": {"margin": 0.03, "all methods but RPBE": {"on_each_member's_sign": {"agree": 2, "disagree": 0}, "on_each_pair's_order": {"agree": 1, "disagree": 0}}, "all methods": {"on_each_member's_sign": {"agree": 2, "disagree": 0}, "on_each_pair's_order": {"agree": 1, "disagree": 0}}, "HSE06-D3(BJ) against r²SCAN+rVV10": {"on_each_member's_sign": {"agree": 2, "disagree": 0}, "on_each_pair's_order": {"agree": 1, "disagree": 0}, "mean_difference": -0.21, "mean_absolute_difference_as_percent_of_the_mean_size": 2.3, "mean_absolute_difference_in_changes_between_members_as_percent_of_their_mean_size": 3.0}, "rev-vdW-DF2 against r²SCAN+rVV10": {"on_each_member's_sign": {"agree": 2, "disagree": 0}, "on_each_pair's_order": {"agree": 1, "disagree": 0}, "mean_difference": -0.865, "mean_absolute_difference_as_percent_of_the_mean_size": 9.5, "mean_absolute_difference_in_changes_between_members_as_percent_of_their_mean_size": 6.2}, "ωB97M-V against r²SCAN+rVV10": {"on_each_member's_sign": {"agree": 2, "disagree": 0}, "on_each_pair's_order": {"agree": 1, "disagree": 0}, "mean_difference": -0.265, "mean_absolute_difference_as_percent_of_the_mean_size": 2.9, "mean_absolute_difference_in_changes_between_members_as_percent_of_their_mean_size": 3.2}, "RPBE against r²SCAN+rVV10": {"on_each_member's_sign": {"agree": 2, "disagree": 0}, "on_each_pair's_order": {"agree": 1, "disagree": 0}, "mean_difference": -2.13, "mean_absolute_difference_as_percent_of_the_mean_size": 23.5, "mean_absolute_difference_in_changes_between_members_as_percent_of_their_mean_size": 6.2}}}]}